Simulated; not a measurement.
{"formula": "NaIrPbH6", "space_group": "F-43m", "property": "band gap", "method": {"name": "HSE06, without phonons or spin–orbit coupling, but for the values that name the coupling", "program": "dft", "known_error": "In our tests on nine compounds of Pd, Pt or Ir without moments, none an oxide, fluoride or chloride, HSE06 missed the measured gap by 0.3 eV on average, either way."}, "notes": ["If this gap lies between the filled and the empty d levels of Ir, excitations within that shell can absorb light far below it.", "The change that spin–orbit coupling makes to the gap is from HSE06 made self-consistent with it."], "structure": {"cell": {"a": 7.43}, "sites": [["Na", "4a", 0, 0, 0], ["Ir", "4c", 0.25, 0.25, 0.25], ["Pb", "4b", 0.5, 0.5, 0.5], ["H", "24g", 0.0249, 0.25, 0.25]], "relaxed_in": "r²SCAN", "starting_structure": "a calculated one, made by putting other elements into a structure from the Materials Project or the Crystallography Open Database and relaxing it with the learned potential PET-OMat"}, "values": {"band_gap_eV": 2.94, "gap_type": "indirect, but nearly direct", "valence_top_at": "W", "conduction_bottom_at": "X", "least_direct_gap_eV": 2.96, "least_direct_gap_at": "X", "band_gap_with_spin_orbit_eV": 2.81, "gap_type_with_spin_orbit": "indirect", "least_direct_gap_with_spin_orbit_eV": 2.9}, "ground_state": {"method": "r²SCAN", "program": "dft", "energy_above_hull_meV_per_atom": 0, "band_gap_eV": 2.33, "band_gap_with_spin_orbit_eV": 2.26, "magnetic_order": "none"}, "run_times": {"this_property": ["HSE06 single point with band energies, 3 runs (9 atoms): from 5 s (5×5×5 k-mesh, bands at 1 k-point) to 12 s (5×5×5 k-mesh, bands at 2 k-points) on 16 vCPUs, summing to 25 s.", "HSE06+SOC single point with band energies (9 atoms, 4×4×4 k-mesh, bands at 1 k-point): 36 s on 16 vCPUs (Intel Xeon).", "Together these used 16 vCPU-minutes."]}}